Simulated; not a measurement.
{"formula": "UCo2", "space_group": "Fd-3m", "property": "surface energy and work function", "of": {"face": "(1 1 1)", "terminations": ["U, with Co at 0.50 Å beneath it as cut", "3 Co, with U at 1.49 Å beneath it as cut"]}, "method": {"name": "r²SCAN on a slab", "program": "dft"}, "notes": ["The cut breaks 43.9 U–Co (2.85 Å), 14.6 Co–Co (2.43 Å) and 4.9 U–U (2.98 Å) bonds per nm², for the two new faces together.", "The slab's two sides differ, so its energy and stress are their means, and any pair of numbers is in the order of the terminations.", "The slab is bare and stoichiometric. A learned potential (PET-OMat) chose its cut and starting positions, from which r²SCAN relaxed it, with its middle held.", "The values leave out spin–orbit coupling.", "The remaining notes are on the crystal's structure and ground state.", "r²SCAN puts the magnetic metals Cr, Fe and Co too low in energy beside many of their compounds, so one that has been made can seem unstable, most of all where that element is among its competing phases.", "A partly filled 5f shell has several states in r²SCAN, and a calculation can end in one that is up to 0.1 eV per atom above the lowest, with another gap and another ranking of the magnetic orders. In our tests, r²SCAN's volumes for metals with moments on uranium ran from 4% too small to 7% too large.", "DFT can miss strong correlation in the 5f bands of uranium, so the real states at the Fermi level may be quite different.", "r²SCAN can give a metal moments that are too large, or that the real one lacks, and can choose the wrong order."], "caution": "Some of these results are doubtful; see the notes after them.", "values": {"mean_surface_energy_J_per_m2": null, "work_function_eV": null}, "structure": {"origin_choice": 2, "cell": {"a": 6.883}, "sites": [["U", "8a", 0.125, 0.125, 0.125], ["Co", "16d", 0.5, 0.5, 0.5]], "relaxed_in": "r²SCAN", "starting_structure": "a measured one from the Crystallography Open Database", "slab": {"atoms": 18, "thickness_A": 11.9, "surface_cell": {"a": 4.87, "b": 4.87, "gamma": 120.0}}}, "ground_state": {"method": "r²SCAN", "program": "dft", "energy_above_hull_meV_per_atom": 10, "magnetic_order": "ferrimagnetic"}, "notes_on_the_results": {"notes": ["Those differ slightly, which adds to the error of any difference between the runs, and can by itself fail a check.", "The slab, or the cell that it's set against, may not have kept the crystal's state of spins and orbitals. So its figures are unreliable, and none is given as a value.", "The remaining notes are on the crystal's structure and ground state.", "Learned potentials relaxed some other structures of this formula and put them higher, and DFT didn't calculate them, so one may still be lower.", "The ground state's moments on uranium are the spins alone, without the orbital moments that spin–orbit coupling brings. The real moments on uranium, and their order, may be quite different, and in many such metals they vanish."], "on_the_method": {"known_error": "None applies, since it gives no value."}}, "run_times": {"this_property": ["The learned potential PET-OMat, first guess at the structure, which DFT may not use (6 atoms): 11 s on 4 vCPUs (Intel Xeon).", "The learned potential PET-OMat, screening and relaxations of candidate slabs, 3 runs (at most 96 atoms): from 62 s (1 face) to 4.3 min (7 faces) on 16 vCPUs (AMD EPYC), summing to 6.8 min.", "r²SCAN relaxation in a fixed cell (18 atoms, 64 k-points, spin-polarised, cell with vacuum, 6 steps): 10 min on 4 vCPUs (AMD EPYC 9R45).", "r²SCAN relaxation in a fixed cell, 3 runs (spin-polarised, cell with vacuum): from 45 min (36 atoms, 36 k-points, 9 steps) to 7.9 h (60 atoms, 24 k-points, 15 steps) on 16 vCPUs, summing to 11 h.", "r²SCAN single point, 2 runs (spin-polarised): 7.2 min (6 atoms, 2,448 k-points) and 10 min (18 atoms, 144 k-points, cell with vacuum) on 4 vCPUs (AMD EPYC 9R45).", "r²SCAN single point, 2 runs (spin-polarised): 58 s (36 atoms, 64 k-points, cell with vacuum) and 59 s (12 atoms, 1,216 k-points) on one H100 GPU.", "r²SCAN single point (60 atoms, 48 k-points, spin-polarised, cell with vacuum): 91 min on 32 vCPUs (AMD EPYC).", "r²SCAN single point (12 atoms, 1,296 k-points, spin-polarised): 7.7 min on 16 vCPUs (AMD EPYC).", "r²SCAN single point, 3 runs (spin-polarised): from 4.0 min (30 atoms, 96 k-points, cell with vacuum) to 9.5 min (36 atoms, 84 k-points, cell with vacuum) on 16 vCPUs, summing to 18 min.", "r²SCAN single point (6 atoms, 2,592 k-points, spin-polarised): 2.6 min on 4 vCPUs (AMD EPYC).", "r²SCAN relaxation in a fixed cell (30 atoms, 48 k-points, spin-polarised, cell with vacuum, 8 steps): 4.7 min on 16 vCPUs (AMD EPYC).", "Together these used 236 vCPU-hours and 2.0 min of an H100.", "These runs were for 5 cuts of its faces together."]}}